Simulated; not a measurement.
{"formula": "ZnNi9O10", "space_group": "P-1", "property": "infrared spectrum", "method": {"name": "r²SCAN+U (U = 2.4 eV on Ni), from the harmonic vibrations at Γ and the Born charges, with those charges from Berry phases, and with the electronic permittivity in HSE06", "program": "dft", "known_error": "In our tests of r²SCAN on 200 measured infrared and Raman lines of 41 crystals, half of the frequencies were within 1.6% and nine in ten within 7%, soft ones worst, but no intensity was compared with a measurement; none of those tests was on a magnet."}, "notes": ["In our tests HSE06's electronic permittivity was 5% below the measured one in MnO, and 7 to 25% below PBEsol+U's in four oxides.", "By symmetry, the optical modes are 27Ag, seen in Raman spectra alone; and 30Au, seen in infrared spectra alone.", "Only a few kinds of bond are examined in naming a mode's motion, so it may also stretch others.", "The lines are at their harmonic, transverse frequencies. Stability away from Γ wasn't calculated. Intensities are areas, averaged over directions and for a mole of the formula as it's written. A relative one has the largest as 100, and is null where symmetry forbids the line. Only the main shares of the kinetic energy are given.", "The remaining notes are on the crystal's structure and ground state.", "In our tests on oxides of divalent Mn or Ni, the gap in r²SCAN with a U was mostly too narrow, by up to 1.8 eV.", "r²SCAN+U can choose the wrong magnetic order, or give one to a crystal that really has none."], "structure": {"cell": {"a": 5.137, "b": 5.924, "c": 6.625, "alpha": 102.82, "beta": 97.42, "gamma": 106.81}, "sites": [["Zn", "1a", 0, 0, 0], ["Ni", "1c", 0, 0.5, 0], ["Ni", "2i", 0.2002, 0.4004, 0.4005], ["Ni", "2i", 0.2008, 0.8998, 0.3998], ["Ni", "2i", 0.3988, 0.3, 0.7992], ["Ni", "2i", 0.3998, 0.7996, 0.7998], ["O", "2i", 0.0995, 0.4504, 0.7002], ["O", "2i", 0.1006, 0.9493, 0.6976], ["O", "2i", 0.3017, 0.3524, 0.101], ["O", "2i", 0.3025, 0.849, 0.1009], ["O", "2i", 0.5002, 0.7497, 0.5009]], "relaxed_in": "r²SCAN+U (U = 2.4 eV on Ni)", "starting_structure": "a calculated one from the Materials Project"}, "values": {"infrared_active_lines": 30, "strongest_line_cm-1": 370, "its_intensity_km_per_mol": 3272, "total_intensity_km_per_mol": 11274, "highest_polar_longitudinal_frequency_cm-1": 591, "lines": [{"frequency_cm-1": 154, "symmetry": "Au", "relative_intensity": 0, "raman_active": false, "kinetic_energy": "Zn 54%, Ni 39%"}, {"frequency_cm-1": 165, "symmetry": "Au", "relative_intensity": 1, "raman_active": false, "kinetic_energy": "Zn 70%, Ni 26%"}, {"frequency_cm-1": 167, "symmetry": "Ag", "relative_intensity": null, "raman_active": true, "kinetic_energy": "Ni 87%"}, {"frequency_cm-1": 168, "symmetry": "Au", "relative_intensity": 1, "raman_active": false, "kinetic_energy": "Zn 63%, Ni 32%"}, {"frequency_cm-1": 188, "symmetry": "Au", "relative_intensity": 0, "raman_active": false, "kinetic_energy": "Ni 77%, Zn 17%"}, {"frequency_cm-1": 188, "symmetry": "Ag", "relative_intensity": null, "raman_active": true, "kinetic_energy": "Ni 90%"}, {"frequency_cm-1": 191, "symmetry": "Ag", "relative_intensity": null, "raman_active": true, "kinetic_energy": "Ni 92%"}, {"frequency_cm-1": 196, "symmetry": "Au", "relative_intensity": 0, "raman_active": false, "kinetic_energy": "Ni 90%"}, {"frequency_cm-1": 197, "symmetry": "Au", "relative_intensity": 0, "raman_active": false, "kinetic_energy": "Ni 91%"}, {"frequency_cm-1": 199, "symmetry": "Ag", "relative_intensity": null, "raman_active": true, "kinetic_energy": "Ni 93%"}, {"frequency_cm-1": 202, "symmetry": "Au", "relative_intensity": 0, "raman_active": false, "kinetic_energy": "Ni 97%"}, {"frequency_cm-1": 205, "symmetry": "Au", "relative_intensity": 0, "raman_active": false, "kinetic_energy": "Ni 96%"}, {"frequency_cm-1": 205, "symmetry": "Ag", "relative_intensity": null, "raman_active": true, "kinetic_energy": "Ni 99%"}, {"frequency_cm-1": 206, "symmetry": "Ag", "relative_intensity": null, "raman_active": true, "kinetic_energy": "Ni 95%"}, {"frequency_cm-1": 210, "symmetry": "Au", "relative_intensity": 0, "raman_active": false, "kinetic_energy": "Ni 90%"}, {"frequency_cm-1": 219, "symmetry": "Ag", "relative_intensity": null, "raman_active": true, "kinetic_energy": "Ni 96%"}, {"frequency_cm-1": 223, "symmetry": "Au", "relative_intensity": 0, "raman_active": false, "kinetic_energy": "Ni 94%"}, {"frequency_cm-1": 226, "symmetry": "Ag", "relative_intensity": null, "raman_active": true, "kinetic_energy": "Ni 95%"}, {"frequency_cm-1": 253, "symmetry": "Au", "relative_intensity": 0, "raman_active": false, "kinetic_energy": "Ni 85%"}, {"frequency_cm-1": 261, "symmetry": "Ag", "relative_intensity": null, "raman_active": true, "kinetic_energy": "Ni 96%"}, {"frequency_cm-1": 270, "symmetry": "Au", "relative_intensity": 0, "raman_active": false, "kinetic_energy": "Ni 83%"}, {"frequency_cm-1": 274, "symmetry": "Au", "relative_intensity": 0, "raman_active": false, "kinetic_energy": "Ni 86%"}, {"frequency_cm-1": 277, "symmetry": "Ag", "relative_intensity": null, "raman_active": true, "kinetic_energy": "Ni 96%"}, {"frequency_cm-1": 278, "symmetry": "Ag", "relative_intensity": null, "raman_active": true, "kinetic_energy": "Ni 96%"}, {"frequency_cm-1": 296, "symmetry": "Au", "relative_intensity": 0, "raman_active": false, "kinetic_energy": "Ni 88%"}, {"frequency_cm-1": 301, "symmetry": "Ag", "relative_intensity": null, "raman_active": true, "kinetic_energy": "Ni 99%"}, {"frequency_cm-1": 323, "symmetry": "Au", "relative_intensity": 0, "raman_active": false, "kinetic_energy": "Ni 92%"}, {"frequency_cm-1": 326, "symmetry": "Ag", "relative_intensity": null, "raman_active": true, "kinetic_energy": "O 98%"}, {"frequency_cm-1": 333, "symmetry": "Ag", "relative_intensity": null, "raman_active": true, "kinetic_energy": "O 99%", "motion": "stretches Ni–O"}, {"frequency_cm-1": 350, "symmetry": "Ag", "relative_intensity": null, "raman_active": true, "kinetic_energy": "O 99%", "motion": "stretches Ni–O"}, {"frequency_cm-1": 356, "symmetry": "Au", "relative_intensity": 0, "raman_active": false, "kinetic_energy": "O 99%", "motion": "stretches Ni–O"}, {"frequency_cm-1": 370, "symmetry": "Au", "relative_intensity": 100, "raman_active": false, "kinetic_energy": "O 79%, Ni 21%", "motion": "stretches Ni–O"}, {"frequency_cm-1": 376, "symmetry": "Ag", "relative_intensity": null, "raman_active": true, "kinetic_energy": "O 93%", "motion": "stretches Ni–O"}, {"frequency_cm-1": 377, "symmetry": "Au", "relative_intensity": 28, "raman_active": false, "kinetic_energy": "O 87%", "motion": "stretches Ni–O"}, {"frequency_cm-1": 377, "symmetry": "Au", "relative_intensity": 56, "raman_active": false, "kinetic_energy": "O 85%", "motion": "stretches Ni–O"}, {"frequency_cm-1": 378, "symmetry": "Ag", "relative_intensity": null, "raman_active": true, "kinetic_energy": "O 90%", "motion": "stretches Ni–O"}, {"frequency_cm-1": 382, "symmetry": "Au", "relative_intensity": 41, "raman_active": false, "kinetic_energy": "O 87%", "motion": "stretches Ni–O"}, {"frequency_cm-1": 384, "symmetry": "Ag", "relative_intensity": null, "raman_active": true, "kinetic_energy": "O 93%", "motion": "stretches Ni–O"}, {"frequency_cm-1": 385, "symmetry": "Au", "relative_intensity": 64, "raman_active": false, "kinetic_energy": "O 85%, Ni 15%", "motion": "stretches Ni–O"}, {"frequency_cm-1": 391, "symmetry": "Au", "relative_intensity": 46, "raman_active": false, "kinetic_energy": "O 87%", "motion": "stretches Ni–O"}, {"frequency_cm-1": 394, "symmetry": "Ag", "relative_intensity": null, "raman_active": true, "kinetic_energy": "O 95%", "motion": "stretches Ni–O"}, {"frequency_cm-1": 397, "symmetry": "Au", "relative_intensity": 1, "raman_active": false, "kinetic_energy": "O 95%", "motion": "stretches Ni–O"}, {"frequency_cm-1": 405, "symmetry": "Ag", "relative_intensity": null, "raman_active": true, "kinetic_energy": "O 92%", "motion": "stretches Ni–O"}, {"frequency_cm-1": 406, "symmetry": "Au", "relative_intensity": 1, "raman_active": false, "kinetic_energy": "O 93%", "motion": "stretches Ni–O"}, {"frequency_cm-1": 408, "symmetry": "Ag", "relative_intensity": null, "raman_active": true, "kinetic_energy": "O 92%", "motion": "stretches Ni–O"}, {"frequency_cm-1": 409, "symmetry": "Au", "relative_intensity": 0, "raman_active": false, "kinetic_energy": "O 92%", "motion": "stretches Ni–O"}, {"frequency_cm-1": 437, "symmetry": "Ag", "relative_intensity": null, "raman_active": true, "kinetic_energy": "O 95%", "motion": "stretches Ni–O"}, {"frequency_cm-1": 438, "symmetry": "Au", "relative_intensity": 0, "raman_active": false, "kinetic_energy": "O 95%", "motion": "stretches Ni–O"}, {"frequency_cm-1": 476, "symmetry": "Ag", "relative_intensity": null, "raman_active": true, "kinetic_energy": "O 97%", "motion": "stretches Ni–O"}, {"frequency_cm-1": 476, "symmetry": "Au", "relative_intensity": 0, "raman_active": false, "kinetic_energy": "O 97%", "motion": "stretches Ni–O"}, {"frequency_cm-1": 506, "symmetry": "Au", "relative_intensity": 0, "raman_active": false, "kinetic_energy": "O 98%", "motion": "stretches Ni–O"}, {"frequency_cm-1": 507, "symmetry": "Ag", "relative_intensity": null, "raman_active": true, "kinetic_energy": "O 97%", "motion": "stretches Ni–O"}, {"frequency_cm-1": 521, "symmetry": "Ag", "relative_intensity": null, "raman_active": true, "kinetic_energy": "O 98%", "motion": "stretches Ni–O"}, {"frequency_cm-1": 522, "symmetry": "Au", "relative_intensity": 0, "raman_active": false, "kinetic_energy": "O 98%", "motion": "stretches Ni–O"}, {"frequency_cm-1": 523, "symmetry": "Au", "relative_intensity": 0, "raman_active": false, "kinetic_energy": "O 96%", "motion": "stretches Ni–O"}, {"frequency_cm-1": 525, "symmetry": "Ag", "relative_intensity": null, "raman_active": true, "kinetic_energy": "O 96%", "motion": "stretches Ni–O"}, {"frequency_cm-1": 547, "symmetry": "Ag", "relative_intensity": null, "raman_active": true, "kinetic_energy": "O 100%", "motion": "stretches Ni–O"}]}, "ground_state": {"method": "r²SCAN+U", "program": "dft", "energy_above_hull_meV_per_atom": 13, "magnetic_order": "ferrimagnetic"}, "notes_on_the_results": {"notes": ["The Born charges, as means over directions and each element's atoms, are 2.48 for Zn, 2.17 for Ni and −2.20 for O."]}, "run_times": {"this_property": ["r²SCAN+U finite-difference Γ-point phonons with their ground state (20 atoms, 60 k-points, spin-polarised): 21 min on 16 vCPUs (Intel Xeon).", "r²SCAN+U single point with Berry-phase polarisation, 61 runs (20 atoms, 80 k-points, spin-polarised): 23 s to 1.7 min each on 16 vCPUs, summing to 46 min.", "HSE06 single point (20 atoms, 18 k-points, spin-polarised): 53 s on 16 vCPUs (Intel Xeon).", "HSE06 DFPT permittivity and Born charges with their ground state (20 atoms, 18 k-points, further k-points of its own for the field's response, spin-polarised): 9.0 min on 16 vCPUs (Intel Xeon).", "Together these used 21 vCPU-hours."]}}